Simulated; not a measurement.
{"formula": "SiC", "space_group": "F-43m", "property": "the optical frequencies, with the atoms that move in each", "method": {"name": "lattice dynamics at Γ, starting from the crystal as relaxed in r²SCAN+rVV10", "program": "our DFT code", "run_in": "r²SCAN+rVV10", "as_run": ["Our DFT code calculated the vibrations at Γ from displacements in r²SCAN+rVV10, for the relaxed crystal."], "in_general": "The harmonic frequencies at the zone centre of the primitive cell are calculated in the ground state's own method and magnetic order, for a metal or an insulator. They leave out the longitudinal shift, anharmonicity and the rest of the zone, so they can't show that a crystal is stable. Against 15 or more crystals' measurements, r²SCAN's and HSE06's highest frequency was typically 2 or 3% off, more if soft. Our DFT code gives the force constants, or VASP the forces on displaced atoms, from which our own scripts take them. The scripts impose the crystal's symmetry and the acoustic sum rule, and find the modes."}, "notes": ["Our DFT code calculated the vibrations at Γ from displacements in r²SCAN+rVV10, for the relaxed crystal."], "structure": {"cell": {"a": 4.352}, "sites": [["Si", "4a", 0, 0, 0], ["C", "4c", 0.25, 0.25, 0.25]], "relaxed_in": "r²SCAN+rVV10", "starting_structure": "a measured one from the Crystallography Open Database"}, "values": {"lowest_optical_vibration_at_Γ_in_cm⁻¹": 801, "highest_vibration_at_Γ_without_the_longitudinal_shift_in_cm⁻¹": 801}, "notes_on_the_results": {"notes": ["Optical vibrations at Γ in cm⁻¹: 801 (×3). Its kinetic energy is 70% C and 30% Si. In a polar crystal these are the transverse frequencies.", "Each element's frequency in cm⁻¹, if one of its atoms moved in every primitive cell, all in step, with the other atoms held, as a root mean square over sites and directions: Si 438 and C 670. That leaves out the forces between an atom and its own copies, the nearest 3.1 Å away, so an atom that moved alone could be far faster. The root mean square of all the frequencies at Γ, with the three acoustic ones as zero, is 566 cm⁻¹."]}, "run_times": {"this_calculation": ["Our DFT code, r²SCAN+rVV10 finite-difference Γ-point phonons with their ground state (2 atoms, 432 k-points): 7 s on 4 vCPUs (Intel Xeon)."]}}